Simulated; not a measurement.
{"formula": "Pb2TeO5", "space_group": "C2/c", "property": "Seebeck coefficient against doping and temperature", "of": {"carriers": "holes"}, "method": {"name": "Boltzmann equation at a constant relaxation time, on r²SCAN's bands with spin–orbit coupling", "program": "The DFT code and BoltzTraP2 26.3.1", "known_error": "In our only tests with gaps over 1 eV in r²SCAN, on three oxides and TiCoSb, whose gaps reach 2.2 eV, it fell short of all 14 measured coefficients, typically by a third."}, "notes": ["BoltzTraP2 interpolated the bands from 371 k-points that symmetry leaves distinct, and misses further points near the edges by about 1 meV.", "Each mass is that of one parabolic band with as many holes and the same conductivity or Seebeck coefficient.", "The values without an axis are for grains of all orientations side by side. In so low a symmetry the axes are the conductivity's principal ones, which are found anew at each doping and temperature.", "While one sign of carrier conducts, the coefficient depends on how the relaxation time changes with energy, and not on its length. The second set of values has scattering in proportion to the density of states, which in doped crystals missed measurements by more, nearly always falling short, and sometimes had the wrong sign.", "Doping only moves the Fermi level in the static crystal's bands, which is crude at 10²¹ per cm³. Phonon drag and polarons are left out, and whether the crystal can be so doped or so heated isn't calculated.", "The remaining notes are on the crystal's structure and ground state.", "The gap in r²SCAN is typically 20 to 30% too narrow, by our tests.", "With spin–orbit coupling a gap in r²SCAN is usually too narrow, so it needn't be nearer the real one than the gap without."], "caution": "Some of these results are doubtful; see the notes after them.", "structure": {"cell": {"a": 13.125, "b": 5.761, "c": 7.564, "beta": 123.87}, "sites": [["Pb", "8f", 0.1587, 0.4907, 0.0026], ["Te", "4a", 0, 0, 0], ["O", "4e", 0, 0.1247, 0.25], ["O", "8f", 0.0553, 0.2978, 0.6282], ["O", "8f", 0.165, 0.1102, 0.1304]], "relaxed_in": "r²SCAN", "starting_structure": "a measured one from the Crystallography Open Database"}, "values": {"net_doping_per_cm3": [1e+18, 1e+19, 1e+20, 1e+21], "seebeck_coefficient_microvolt_per_K": {"300 K": [652, 454, 261, 106], "600 K": [746, 548, 351, 165], "900 K": [788, 590, 392, 198]}, "seebeck_coefficient_with_scattering_by_density_of_states_microvolt_per_K": {"300 K": [583, 385, 197, 48], "600 K": [679, 481, 285, 109], "900 K": [733, 535, 337, 149]}, "seebeck_coefficient_by_axis_microvolt_per_K": {"best conducting": {"300 K": [645, 447, 253, 94], "600 K": [735, 537, 340, 156], "900 K": [781, 583, 385, 192]}, "second": {"300 K": [644, 446, 252, 95], "600 K": [737, 539, 343, 159], "900 K": [784, 585, 388, 195]}, "third": {"300 K": [687, 490, 300, 144], "600 K": [780, 582, 384, 187], "900 K": [807, 608, 410, 208]}}, "conductivity_over_relaxation_time_1e18_per_ohm_m_s": {"300 K": [0.017, 0.17, 1.7, 15], "600 K": [0.014, 0.14, 1.4, 13], "900 K": [0.012, 0.12, 1.2, 11]}, "conductivity_over_relaxation_time_by_axis_1e18_per_ohm_m_s": {"best conducting": {"300 K": [0.025, 0.25, 2.5, 20], "600 K": [0.019, 0.19, 1.9, 17], "900 K": [0.015, 0.15, 1.5, 13]}, "second": {"300 K": [0.018, 0.17, 1.7, 14], "600 K": [0.014, 0.14, 1.3, 12], "900 K": [0.011, 0.11, 1.1, 9.6]}, "third": {"300 K": [0.0086, 0.086, 0.88, 11], "600 K": [0.01, 0.1, 1.0, 10], "900 K": [0.0092, 0.092, 0.92, 8.9]}}, "fermi_level_below_the_valence_band_top_eV": {"300 K": [-0.13, -0.07, 0.0, 0.09], "600 K": [-0.32, -0.2, -0.08, 0.06], "900 K": [-0.54, -0.36, -0.18, 0.02]}, "conductivity_mass_in_electron_masses": {"300 K": [1.7, 1.7, 1.7, 1.9], "600 K": [2.0, 2.0, 2.0, 2.2], "900 K": [2.4, 2.4, 2.4, 2.6]}, "seebeck_mass_in_electron_masses": {"300 K": [3.4, 3.4, 3.5, 3.9], "600 K": [3.5, 3.5, 3.6, 3.5], "900 K": [3.3, 3.3, 3.3, 3.1]}, "highest_power_factor_over_relaxation_time_1e10_W_per_m_K2_s": {"300 K": 17, "600 K": 35, "900 K": 42}, "doping_at_that_power_factor_per_cm3": {"300 K": 9e+20, "600 K": 1e+21, "900 K": 1e+21}, "seebeck_coefficient_at_that_power_factor_microvolt_per_K": {"300 K": 114, "600 K": 168, "900 K": 198}, "gap_of_these_bands_eV": 2.57}, "ground_state": {"method": "r²SCAN", "program": "dft", "energy_above_hull_meV_per_atom": 0, "magnetic_order": "none"}, "notes_on_the_results": {"notes": ["The bands have a gap of 2.57 eV, against a gap of 2.70 eV without spin–orbit coupling.", "Within 0.3 eV of their top, the valence bands have maxima at a point near k = (0.21, 0, 0.42) (2 valleys). Here k is in the reciprocal axes of the conventional cell. Valleys with a barrier of under 15 meV between them count as one.", "The highest power factor is sought among the dopings of 10¹⁷ to 10²¹ per cm³ that give the coefficient the carriers' own sign, and leave the Fermi level within 0.5 eV of the gap. At 900 K it is still rising at one of those limits."]}, "run_times": {"this_property": ["r²SCAN+SOC single point with band energies, 3 runs (16 atoms, 45 k-points): from 20 s (bands at 50 k-points) to 83 s (bands at 258 k-points) on 16 vCPUs (AMD EPYC), summing to 2.1 min.", "BoltzTraP2, band interpolation and Boltzmann transport (16 atoms, 10 bands, 371 irreducible k-points): 5 s on 4 vCPUs (Intel Xeon).", "BoltzTraP2, band interpolation and search for valleys (16 atoms, 10 bands, 371 irreducible k-points): 3 s on 4 vCPUs (Intel Xeon).", "Together these used 34 vCPU-minutes."]}}